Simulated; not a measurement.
{"formula": "BaTiSi3O9", "space_group": "P-6c2", "property": "the elastic constants, and the bulk, shear and Young's moduli", "method": {"name": "small strains, starting from the crystal as relaxed in PBE+D3", "program": "our DFT code", "run_in": "PBE+D3", "as_run": ["Our DFT code strained the relaxed crystal, in PBE+D3."], "in_general": "The cell is strained slightly along each independent direction, its atoms are relaxed, and the elastic constants are read from the stresses, in the ground state's own method and magnetic order. The moduli are Hill's means for a dense polycrystal at 0 K. They say how a perfect crystal gives at first, and nothing of when it yields or breaks. Our DFT code, VASP or ABINIT gives the forces and stresses, and our own scripts fit the constants to them. Outside our DFT code they also relax the atoms, and they correct VASP's stress for its cutoff."}, "notes": ["Our DFT code strained the relaxed crystal, in PBE+D3."], "structure": {"cell": {"a": 6.663, "c": 9.837}, "sites": [["Ba", "2a", 0, 0, 0], ["Ti", "2c", "1/3", "2/3", 0], ["Si", "6k", 0.4469, 0.0441, 0.25], ["O", "6k", 0.4103, 0.2726, 0.25], ["O", "12l", 0.0969, 0.4189, 0.1125]], "relaxed_in": "PBE+D3", "starting_structure": "a measured one from the Crystallography Open Database"}, "values": {"bulk_modulus_in_GPa": 113, "shear_modulus_in_GPa": 57, "Young's_modulus_in_GPa": 146}, "notes_on_the_results": {"notes": ["Elastic constants in GPa (atoms relaxed under strains of about 1%, x along a and y in the plane of a and b): C₁₁ = 182, C₁₂ = 65.4, C₁₃ = 79.4, C₃₃ = 209, C₄₄ = 54.7.", "A polycrystal, by Hill's mean: bulk modulus 113 GPa, shear modulus 56.8 GPa, Young's modulus 146 GPa, Poisson's ratio 0.28."]}, "run_times": {"this_calculation": ["Our DFT code, PBE+D3 relaxation in a fixed cell for the elastic constants, 5 runs (28 atoms, 75 k-points): from 11 s (5 steps) to 36 s (6 steps) on 16 vCPUs (AMD EPYC), summing to 1.7 min."]}}